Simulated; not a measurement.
{"formula": "Zr3N4", "space_group": "Pnma", "property": "effective masses", "method": {"name": "r²SCAN without spin–orbit coupling or phonons, as the bare bands' conductivity masses, averaged over each edge's carriers at 300 K", "program": "The DFT code and BoltzTraP2 26.3.1", "known_error": "In our tests against HSE06 with spin–orbit coupling, r²SCAN's mean masses were 8% off for the electrons of 12 semiconductors and 13% off for the holes of nine, which were mostly too light."}, "notes": ["A carrier's mass is the harmonic mean over directions.", "The distance to the next band is the least at one k-point, among the states within 0.1 eV of the edge.", "Coordinates of k are in the reciprocal axes of the conventional cell.", "The remaining notes are on the crystal's structure and ground state.", "The gap in r²SCAN is typically 20 to 30% too narrow, by our tests."], "caution": "Some of these results are doubtful; see the notes after them.", "values": {"electron_mass_mₑ": 1.6, "electron_masses_by_direction_mₑ": {"along b": 0.72, "along c": 2.3, "along a": 9.3}, "electron_density_of_states_mass_mₑ": 4.6, "effective_density_of_conduction_states_at_300_K_per_cm3": 2.5e+20, "conduction_bottom_at": "near k = (0.11, 0, 0.33)", "distance_to_the_next_conduction_band_eV": 0.0, "hole_mass_mₑ": 0.86, "hole_masses_by_direction_mₑ": {"along a": 0.6, "along b": 0.75, "along c": 2.0}, "hole_density_of_states_mass_mₑ": 0.88, "effective_density_of_valence_states_at_300_K_per_cm3": 2.1e+19, "valence_top_at": "Γ", "distance_to_the_next_valence_band_eV": 0.17}, "structure": {"cell": {"a": 9.798, "b": 3.282, "c": 10.818}, "sites": [["Zr", "4c", 0.0691, 0.25, 0.1249], ["Zr", "4c", 0.1069, 0.25, 0.5936], ["Zr", "4c", 0.2308, 0.25, 0.8529], ["N", "4c", 0.0059, 0.25, 0.7745], ["N", "4c", 0.2625, 0.25, 0.2151], ["N", "4c", 0.3568, 0.25, 0.4818], ["N", "4c", 0.397, 0.25, 0.9723]], "relaxed_in": "r²SCAN", "starting_structure": "a calculated one from the Materials Project"}, "ground_state": {"method": "r²SCAN", "program": "dft", "energy_above_hull_meV_per_atom": 0, "magnetic_order": "none"}, "notes_on_the_results": {"notes": ["HSE06 puts the conduction bottom at Γ, so the electrons' masses may differ from these."]}, "run_times": {"this_property": ["r²SCAN single point with band energies, 6 runs (28 atoms, 32 k-points): from 9 s (bands at 40 k-points) to 77 s (bands at 320 k-points) on 16 vCPUs, summing to 3.3 min.", "r²SCAN single point with band energies (28 atoms, 32 k-points, bands at 1 k-point): 13 s on 4 vCPUs (AMD EPYC).", "BoltzTraP2, band interpolation and Boltzmann transport (28 atoms, 6 bands, 499 irreducible k-points): 10 s on 4 vCPUs (AMD EPYC).", "Together these used 55 vCPU-minutes."]}}